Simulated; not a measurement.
{"formula": "HgIn4Te3", "space_group": "Pmn2_1", "property": "surface energy and work function", "of": {"face": "(0 0 1)", "terminations": ["HgTe3, with 3 In at 0.89 Å beneath it as cut", "In, with 3 In at 0.27 Å beneath it as cut"]}, "method": {"name": "r²SCAN+rVV10 on a slab", "program": "dft", "known_error": "In our r²SCAN tests, work functions were 0.2 eV too low on average and up to 0.7 (37 faces of 16 crystals), and five elements' mean surface energies within 21% of measurement; compounds' are untested."}, "notes": ["The surface stress is rough: in our test on one face of a metal, it went from 0.8 to 1.9 N/m with the mesh and the thickness.", "The cut breaks 3.9 In–Te (2.96 to 2.97 Å) and 1.3 Hg–In (2.72 Å) bonds per nm², for the two new faces together.", "The slab's two sides differ, so its energy and stress are their means, and any pair of numbers is in the order of the terminations.", "The slab is bare and stoichiometric. A learned potential (PET-OMat) chose its cut and starting positions, from which r²SCAN+rVV10 relaxed it, with its middle held. A reconstruction may have been missed, and no other thickness was tried.", "The values leave out spin–orbit coupling."], "caution": "Some of these results are doubtful; see the notes after them.", "structure": {"cell": {"a": 9.494, "b": 8.153, "c": 7.705}, "sites": [["Hg", "2a", 0, 0.1673, 0], ["In", "2a", 0, 0.1502, 0.3524], ["In", "2a", 0, 0.8525, 0.8879], ["In", "4b", 0.2309, 0.3263, 0.8864], ["Te", "2a", 0, 0.8119, 0.5053], ["Te", "4b", 0.246, 0.3334, 0.5028]], "relaxed_in": "r²SCAN+rVV10", "starting_structure": "a calculated one from the Alexandria database", "slab": {"atoms": 32, "thickness_A": 15.4, "surface_cell": {"a": 8.15, "b": 9.49, "gamma": 90.0}}}, "values": {"mean_surface_energy_J_per_m2": 0.37, "work_function_eV": [5.05, 3.86], "mean_tensile_surface_stress_averaged_over_directions_N_per_m": 0.4, "outer_atoms_move_out_from_slab_middle_A": [{"Te": 0.07, "Hg": -0.61}, {"In": 0.49}]}, "ground_state": {"method": "r²SCAN+rVV10", "program": "dft", "energy_above_hull_meV_per_atom": 115, "magnetic_order": "none"}, "notes_on_the_results": {"notes": ["The atoms of so soft a crystal can stay where the learned potential left them, with forces under the limit, so the outer atoms' moves are unsure.", "Another cut of this face gives 0.31 J/m², as the mean of its two sides.", "The remaining notes are on the crystal's structure and ground state.", "The ground state's bands, in r²SCAN+rVV10, touch or overlap only slightly, and that functional can close a real gap."]}, "run_times": {"this_property": ["The learned potential PET-OMat, first guess at the structure, which DFT may not use (16 atoms): 12 s on 4 vCPUs (AMD EPYC).", "The learned potential PET-OMat, screening and relaxations of candidate slabs, 3 runs (at most 112 atoms): from 1.9 min (1 face) to 10 min (13 faces) on 16 vCPUs, summing to 15 min.", "r²SCAN+rVV10 relaxation in a fixed cell, 7 runs (cell with vacuum): from 56 s (32 atoms, 20 k-points, 7 steps) to 14 min (64 atoms, 15 k-points, 18 steps) on 16 vCPUs (AMD EPYC), summing to 28 min.", "r²SCAN+rVV10 single point, 12 runs: from 36 s (16 atoms, 378 k-points) to 6.8 min (64 atoms, 32 k-points, cell with vacuum) on 16 vCPUs, summing to 26 min.", "r²SCAN+rVV10 single point with band energies, 4 runs (bands at 14 k-points, cell with vacuum): from 85 s (32 atoms, 48 k-points) to 6.0 min (64 atoms, 32 k-points) on 16 vCPUs, summing to 12 min.", "Together these used 21 vCPU-hours.", "These runs were for 7 cuts of its faces together."]}}